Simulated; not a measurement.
{"formula": "LaAuGe", "space_group": "P6_3mc", "property": "phonon-limited electrical resistivity", "method": {"name": "An attempt at harmonic phonons and their coupling to the electrons by linear response in PBEsol, with spin–orbit coupling, and then at the Boltzmann equation, whose result our own script scales to the converged plasma energy", "program": "dft"}, "notes": ["The DFT code relaxed the crystal again in PBEsol, where its volume is 4.0% smaller and its cell's proportions change by 4%. Linear response gave its harmonic phonons and their coupling to the electrons, with spin–orbit coupling, on a mesh that stands for a supercell 13 Å wide. The electrons' smearing of 0.4 eV, with which the phonons were calculated, can hide a weak charge-density wave. For the sums over the Fermi surface, the phonons and their coupling were interpolated onto a much denser mesh.", "The second relaxation has no spin–orbit coupling.", "It's in PBEsol since we don't run r²SCAN's linear response with spin–orbit coupling."], "caution": "Some of these results are doubtful; see the notes after them.", "structure": {"cell": {"a": 4.484, "c": 8.246}, "sites": [["La", "2a", 0, 0, 0], ["Au", "2b", "1/3", "2/3", 0.2392], ["Ge", "2b", "1/3", "2/3", 0.7705]], "relaxed_in": "r²SCAN", "starting_structure": "a measured one from the Crystallography Open Database"}, "values": {"resistivity_300K_microohm_cm": null}, "ground_state": {"method": "r²SCAN", "program": "dft", "energy_above_hull_meV_per_atom": 0, "magnetic_order": "none"}, "notes_on_the_results": {"notes": ["No value is given. It is a semimetal or a poor metal, with a plasma energy of 1.0 eV in PBEsol, whose few carriers depend too much on the functional and the mesh.", "The run's numbers follow all the same. They may be far off.", "By the Boltzmann equation, phonons give a perfect crystal 83.0 μΩ cm at 300 K, as the inverse of its mean conductivity. It is 64.4 in the plane of a and b, and 196 along c.", "Carriers, in PBEsol: a plasma energy of 1.04 eV, 0.23 states per eV per atom at the Fermi level, and a root mean square speed of 0.20 × 10⁶ m/s. The plasma energy is a root mean square over directions. It is 1.18 in the plane of a and b, and 0.684 along c.", "Scattering: λ = 0.38, and λ_tr = 0.33 with each collision counted by how much it turns the current. Half of λ_tr comes from phonons under 11.0 meV. The lifetime, by Drude's formula, is 54.3 fs.", "In μΩ cm, the resistivity is 1207 λ_tr over the square of the plasma energy in eV, times 0.98 for how fully 300 K excites the phonons, and times 0.23 for the rest: the current favours the states that scatter least, and the bands change within kT of the Fermi level. With only the temperature and the phonons' excitation changed, as in Ziman's formula, it rises by 0.345% per K at 300 K, and falls to 17.0 μΩ cm at 77 K, where that formula errs high. Half of the resistivity at 77 K comes from phonons under 9.7 meV.", "The mean free path, weighted by the current, is 49.7 nm. A square wire 8 nm wide along the best of three directions at right angles would have 275 μΩ cm, if its walls scatter every electron diffusely. Wires in other directions may differ: in our two tests on cubic metals, they gave up to 7% more in NiAl, and about twice as much in ReO₃.", "By Drude's formula, the resistivity is scaled from the plasma energy on the Fermi surface's mesh to the converged one. The mean free path isn't scaled, and its change with the mesh isn't given. With an eighth of the points on the mesh for the Fermi surface, the resistivity comes out within 1%, and the wire's differs by under 1%. The density of states on the mesh for the Fermi surface is 11% above the converged one, so λ is probably about as much too high. The figure that is given for the states at the Fermi level is the converged one, and not the mesh's. The phonons' own mesh wasn't refined. At q = (0.5, 0, 0) and q = (0.5, 0, 0.5) in the reciprocal axes of the cell that is given, where a distortion would double the primitive cell, the phonons are merely interpolated, so an instability there could be missed."], "on_the_method": {"known_error": "In our tests on 16 heavy metals it gave 0.6 to 1.3 times the measured resistivities, and typically 0.85 times. Those runs had passed the checks that this one failed."}}, "run_times": {"this_property": ["PBEsol single point, 2 runs (6 atoms): 5 s (75 k-points) and 12 s (847 k-points) on 4 vCPUs (AMD EPYC).", "PBEsol relaxation (6 atoms, 405 k-points, 8 steps): 18 s on 4 vCPUs (AMD EPYC).", "PBEsol+SOC DFPT electron–phonon coupling with its ground state, Boltzmann resistivity and Eliashberg equations (6 atoms, 144 k-points, 18-point q-mesh, 3,888-point fine k- and q-mesh): 33 min on 60 vCPUs (Intel Xeon).", "Together these used 33 vCPU-hours."]}}